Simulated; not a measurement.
{"formula": "BaYCo4P4", "space_group": "P4/mmm", "property": "plasma frequency and Fermi velocity", "method": {"name": "r²SCAN", "program": "The DFT code and BoltzTraP2 26.3.1", "known_error": "In our tests on 28 metals, its plasma frequencies missed the measured ones by 13% in the median and were mostly too high, most of all in the magnets Fe and FeSn, at 1.7 and 2.6 times the measured."}, "notes": ["BoltzTraP2 interpolated the bands from 140 irreducible k-points. The sums over the Fermi surface are at 300 K, without spin–orbit coupling. The plasma frequency is Drude's, unscreened. All electrons are taken to have one mean free path λ, which isn't calculated. Correlations that make electrons heavier are left out.", "These are the figures of the magnetic order that is given, and can change much with that order.", "The remaining notes are on the crystal's structure and ground state.", "r²SCAN puts the magnetic metals Cr, Fe and Co too low in energy beside many of their compounds, so one that has been made can seem unstable, most of all where that element is among its competing phases.", "r²SCAN can give a metal moments that are too large, or that the real one lacks, and can choose the wrong order."], "caution": "The crystal's structure or ground state is in some doubt; see the notes after the results.", "structure": {"cell": {"a": 3.825, "c": 10.856}, "sites": [["Ba", "1a", 0, 0, 0], ["Y", "1d", 0.5, 0.5, 0.5], ["Co", "4i", 0, 0.5, 0.2841], ["P", "2g", 0, 0, 0.3842], ["P", "2h", 0.5, 0.5, 0.1809]], "relaxed_in": "r²SCAN", "starting_structure": "a calculated one, made by putting other elements into a structure from the Materials Project or the Crystallography Open Database and relaxing it with the learned potential PET-OMat"}, "values": {"plasma_frequency_eV": 3.7, "rms_fermi_velocity_1e5_m_per_s": 4.27, "resistivity_times_mean_free_path_1e-16_ohm_m2": 16.6, "lowest_plasma_frequency_eV": 2.12, "highest_plasma_frequency_eV": 4.27, "resistivity_times_mean_free_path_along_best_axis_1e-16_ohm_m2": 12.8, "resistivity_times_mean_free_path_along_worst_axis_1e-16_ohm_m2": 41.1, "spin_polarisation_of_current_percent": 23}, "ground_state": {"method": "r²SCAN", "program": "dft", "energy_above_hull_meV_per_atom": 15, "magnetic_order": "ferromagnetic", "kind_of_order_is_decided_in_this_method": false}, "notes_on_the_results": {"notes": ["The plasma frequency is 4.27 eV in the ab plane and 2.12 along c, with a root mean square of 3.70.", "The resistivity times λ is 12.8 × 10⁻¹⁶ Ω m² in the ab plane and 41.1 along c, with a harmonic mean of 16.6.", "The mean plasma frequency is 2.90 eV for the majority spin and 2.30 eV for the minority spin, which add in squares. In these sums the two spins have 0.20 and 0.26 states per eV and atom, with root-mean-square velocities of 5.10 and 3.52 × 10⁵ m/s. With one relaxation time, the current's spin polarisation is 23%, in favour of the majority spin.", "The remaining notes are on the crystal's structure and ground state.", "The magnetic order is undecided, since the lowest states are too close to rank with confidence."]}, "run_times": {"this_property": ["r²SCAN single point with band energies, 3 runs (10 atoms, 800 k-points, spin-polarised): from 17 s (bands at 56 k-points) to 27 s (bands at 320 k-points) on 16 vCPUs (AMD EPYC), summing to 65 s.", "BoltzTraP2, band interpolation and Boltzmann transport, 2 runs (10 atoms, 11 bands): 6 s (56 irreducible k-points) and 6 s (140 irreducible k-points) on 4 vCPUs (AMD EPYC).", "Together these used 18 vCPU-minutes."]}}